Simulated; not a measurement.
{"formula": "Pt2Te3", "space_group": "R-3c", "property": "optical response and colour of a metal", "method": {"name": "r²SCAN+rVV10", "program": "dft", "known_error": "In our tests on 21 metals, its reflectance near 633 nm missed the measured one by 4 percentage points in the median, but by 19 to 28 in copper, TiN and AuAl₂, and in an earlier test by 38 in VN."}, "notes": ["The spectrum is that of independent particles, without local fields or spin–orbit coupling. The free electrons' damping isn't calculated, but taken as 0.1 eV. The transitions between bands are smeared by 0.1 eV, and their lifetimes, which would smooth peaks and dips, are left out.", "A reflectance is a flat surface's at normal incidence, and the colour is that of its mirror reflection in daylight. They and ε are means over polarisations. The film is free-standing and has that mean ε, and the sunlight is AM1.5G. The sphere is far smaller than the wavelength, and a value for a range is a mean over photon energy. The dip is the lowest clear local minimum from 390 to 750 nm, and its place is only rough.", "The lowest plasmon is taken as the first energy at which ε₁ rises through zero with an ε₂ under 2, or under 5 if that zero is sharp. The strongest peak of energy loss can lie far higher. Over 8 eV ε₁ often grazes zero, so the plasmon can be many eV wide, and another zero could have counted. Its energy hasn't been tested against measurement."], "structure": {"cell": {"a": 6.903, "c": 17.975}, "sites": [["Pt", "12c", 0, 0, 0.1496], ["Te", "18e", 0.2999, 0, 0.25]], "relaxed_in": "r²SCAN+rVV10", "starting_structure": "a calculated one from the Alexandria database"}, "values": {"unscreened_plasma_energy_of_free_electrons_eV": 3.84, "least_unscreened_plasma_energy_over_polarisations_eV": 3.75, "polarisation_of_plasmon_and_onset": "none, as they are those of the mean ε", "lowest_plasmon_eV": 18.52, "interband_onset_eV": null, "reflectance_percent": {"450 nm": 51, "550 nm": 54, "633 nm": 50, "650 nm": 51}, "permittivity_at_633_nm": {"ε1": 0.56, "ε2": 16}, "dip_in_reflectance": {"wavelength_nm": 610, "reflectance_percent": 49}, "interband_ε2": {"0.5 eV": 90, "0.75 eV": 51, "1 eV": 32, "1.25 eV": 21, "1.5 eV": 21, "2 eV": 16, "3 eV": 14, "5 eV": 6.8}, "colour_CIELAB": {"L*": 78, "a*": -5, "b*": 1, "C*": 5}, "sunlight_absorbed_by_an_opaque_piece_percent": 40, "daylight_through_a_10_nm_film_percent": 24, "width_of_hyperbolic_range_eV": 0.0, "absorption_of_a_small_sphere_in_water_um2_per_um3": {"400 to 700 nm": 16, "700 to 1350 nm": 6.2}, "mean_interband_ε2_from_800_to_2500_nm": 39}, "ground_state": {"method": "r²SCAN+rVV10", "program": "dft", "energy_above_hull_meV_per_atom": 123, "magnetic_order": "none"}, "notes_on_the_results": {"notes": ["The free electrons' plasma energy is 3.84 eV (3.9 across c and 3.8 along c). The mean ε₁ first rises through zero at 1.93 eV, but with an ε₂ of 16 that is too damped to count as a plasmon. The lowest zero that is sharp, or has little loss, is the plasmon at 18.52 eV. By axis, the lowest plasmons are: none under 8 eV (a zero at 1.73 eV is too damped) across c and 7.80 eV (a zero at 2.09 eV is too damped) along c.", "The mean ε₂ of the transitions between bands is already over 1 at 0.3 eV, the lowest energy that is looked at, so no onset is given. A clear window, in which it stays under 1 just above the plasmon, is looked for only where the plasmon lies under 5 eV.", "At 633 nm, by axis, ε is 2.0 + 17i across c and −2.4 + 15i along c. Depending on the polarisation, it reflects 49% across c and 52% along c, a contrast of 4 points by the unrounded values.", "The absorption of a small sphere of it in water has no strong, clear peak between 0.5 and 5 eV, but rises to 61 μm² per μm³ by 5 eV. The sphere's plasmon needs ε₁ near −3.5 and a small ε₂.", "From 5.18 eV to 6.00 eV, ε₁ is negative for one polarisation and positive for another, and that is the widest of several such stretches. But to count as hyperbolic it has to be larger in size than ε₂ in both, and no such range is 0.05 eV wide. Within that stretch it comes nearest at 5.84 eV, where ε is 0.90 + 6.8i across c and −2.6 + 6.1i along c.", "The remaining notes are on the crystal's structure and ground state.", "The crystal lies 123 meV per atom above another structure of this formula, a measured one (COD 8104023) in space group R-3m."]}, "run_times": {"this_property": ["r²SCAN+rVV10 single point with independent-particle optics (10 atoms, 320 k-points, 174 bands, k·p interpolation between the k-points): 2.0 min on 4 vCPUs (AMD EPYC)."]}}